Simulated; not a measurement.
{"formula": "FeIn2Se4", "space_group": "I-42m", "property": "phonon spectrum", "method": {"name": "harmonic phonons by finite displacements in r²SCAN+rVV10", "program": "The DFT code for the forces and phonopy 4.13 for the interpolation, with our own scripts for the force constants and sums", "known_error": "In our tests of r²SCAN on magnetic insulators, mostly with a U, the highest optical frequency at Γ, without any longitudinal shift, was typically 1% from the measured one and at worst 35% (17 crystals), and the entropy, which lacks the spins' part, up to 22% too low (4)."}, "notes": ["The force constants are from frozen waves at 6 distinct wavevectors, on a superlattice that is at least 11 Å across.", "Its magnetic state has less symmetry than its space group, as has any distortion that comes with it, which can split modes, and where it makes two kinds of one named point, the softer is listed.", "The LO–TO splitting is from Born charges and ε∞ found by perturbation theory with PBEsol+U, on the crystal as relaxed in PBEsol+U, with a U of 3.5 eV on Fe, so the longitudinal modes and the highest frequency are less sure than the rest.", "The optical frequencies at Γ are without the shift of the longitudinal modes.", "The sums over the modes are given whether or not the crystal survives to each temperature, and leave out anharmonicity, thermal expansion and the spins' part.", "An instability between the calculated wavevectors could be missed, as could a weak one to a uniform strain.", "The Debye temperature is that of a Debye spectrum with the same mean frequency, and can lie far from the usual one, which rests on the sound waves.", "The dispersion's lines are in the reciprocal axes of the conventional cell, and run from Γ up to the wave that doubles the primitive cell. A point with * is interpolated, which is least sure for the lowest branches, and can make a real mode imaginary. At ζ = 0 the longitudinal modes have their shift for that direction. The moments make some equivalent directions unlike. Each line is only one of those, and its indices don't say which.", "Wavevectors q are in the reciprocal axes of the conventional cell.", "The remaining notes are on the crystal's structure and ground state.", "Without a U, the gap in r²SCAN+rVV10 of a compound with moments on an open d shell can be several times too narrow.", "r²SCAN+rVV10 can choose the wrong magnetic order, or give one to a crystal that really has none."], "structure": {"cell": {"a": 5.763, "c": 11.462}, "sites": [["Fe", "2a", 0, 0, 0], ["In", "4d", 0, 0.5, 0.25], ["Se", "8i", 0.242, 0.242, 0.3909]], "relaxed_in": "r²SCAN+rVV10", "starting_structure": "a calculated one from the Alexandria database"}, "values": {"has_imaginary_modes": false, "highest_frequency_cm-1": 244, "optical_frequencies_at_gamma_cm-1": [59, 59, 65, 85, 85, 101, 127, 184, 184, 193, 193, 200, 200, 206, 218, 225, 232, 232], "highest_longitudinal_frequency_at_gamma_cm-1": 244, "frequencies_at_zone_boundary_cm-1": {"q = (1/2, 1/2, 0)": [34, 38, 43, 48, 60, 62, 68, 89, 109, 152, 164, 181, 192, 196, 197, 208, 215, 216, 226, 234, 234], "q = (1/2, 0, 1/2)": [37, 53, 56, 67, 69, 70, 74, 83, 95, 134, 156, 171, 197, 200, 207, 211, 213, 218, 219, 236, 239], "q = (0, 0, 1)": [44, 44, 52, 58, 58, 66, 78, 78, 83, 145, 151, 192, 192, 193, 203, 203, 215, 220, 235, 235, 240]}, "dispersion_cm-1": {"(ζ, 0, 0)": {"ζ = 0": [0, 0, 0, 59, 62, 65, 85, 85, 101, 127, 183, 184, 193, 193, 200, 206, 215, 218, 225, 232, 244], "ζ = 1/4*": [28, 34, 41, 59, 64, 70, 78, 80, 101, 128, 173, 176, 198, 199, 200, 207, 215, 218, 222, 234, 242], "ζ = 1/2*": [43, 49, 54, 63, 70, 73, 76, 81, 94, 134, 160, 168, 195, 204, 209, 211, 212, 215, 220, 236, 239], "ζ = 3/4*": [47, 53, 54, 59, 60, 72, 76, 81, 87, 146, 149, 175, 193, 203, 204, 212, 214, 217, 229, 235, 236], "ζ = 1": [44, 44, 52, 58, 58, 66, 78, 78, 83, 145, 151, 192, 192, 193, 203, 203, 215, 220, 235, 235, 240]}, "(ζ, ζ, 0)": {"ζ = 0": [0, 0, 0, 59, 62, 65, 85, 85, 101, 127, 183, 184, 193, 193, 200, 206, 215, 218, 225, 232, 244], "ζ = 1/8*": [17, 23, 34, 58, 63, 68, 81, 82, 102, 128, 178, 179, 196, 198, 200, 205, 216, 218, 223, 232, 243], "ζ = 1/4*": [30, 44, 52, 55, 61, 70, 73, 78, 103, 132, 173, 174, 197, 199, 203, 204, 214, 219, 222, 233, 240], "ζ = 3/8*": [35, 45, 50, 52, 61, 61, 67, 86, 106, 144, 168, 177, 194, 198, 201, 206, 215, 215, 225, 234, 236], "ζ = 1/2": [34, 38, 43, 48, 60, 62, 68, 89, 109, 152, 164, 181, 192, 196, 197, 208, 215, 216, 226, 234, 234]}, "(0, 0, ζ)": {"ζ = 0": [0, 0, 0, 59, 59, 65, 85, 85, 101, 127, 183, 184, 193, 193, 200, 200, 207, 225, 232, 232, 242], "ζ = 1/4*": [15, 15, 23, 59, 59, 63, 84, 84, 98, 129, 179, 185, 193, 193, 201, 201, 210, 224, 232, 232, 242], "ζ = 1/2*": [29, 29, 44, 59, 59, 59, 82, 82, 92, 134, 169, 188, 192, 192, 202, 202, 215, 221, 233, 233, 241], "ζ = 3/4*": [39, 39, 54, 59, 59, 60, 79, 79, 86, 140, 158, 191, 192, 192, 203, 203, 217, 219, 234, 234, 240], "ζ = 1": [44, 44, 52, 58, 58, 66, 78, 78, 83, 145, 151, 192, 192, 193, 203, 203, 215, 220, 235, 235, 240]}}, "density_of_states": {"bin_width_cm-1": 20, "percent_of_modes": [0, 5, 12, 16, 7, 2, 3, 3, 8, 8, 20, 14, 1]}, "mean_frequency_cm-1": 142, "mean_frequency_by_element_cm-1": {"Fe": 174, "In": 124, "Se": 144}, "debye_temperature_of_the_mean_frequency_K": 273, "widest_gap_cm-1": 15, "branch_groups": [{"branches": 9, "range_cm-1": [0, 112], "kinetic_energy_percent": {"Se": 52, "In": 37, "Fe": 10}}, {"branches": 12, "range_cm-1": [127, 244], "kinetic_energy_percent": {"Se": 61, "In": 22, "Fe": 17}}], "zero_point_energy_meV_per_atom": 26.4, "vibrational_free_energy_meV_per_atom": {"50 K": 25, "100 K": 19, "200 K": -5, "298 K": -40, "600 K": -193, "1000 K": -454}, "vibrational_entropy_J_per_K_mol_atoms": {"50 K": 6.6, "100 K": 15.9, "200 K": 30.0, "298 K": 39.3, "600 K": 56.3, "1000 K": 68.9}, "isochoric_heat_capacity_J_per_K_mol_atoms": {"50 K": 9.7, "100 K": 17.4, "200 K": 22.5, "298 K": 23.8, "600 K": 24.6, "1000 K": 24.8}, "isochoric_specific_heat_at_298_K_J_per_g_K": 0.277, "mean_on_site_force_constant_N_per_m": {"Fe": 118, "In": 139, "Se": 118}, "rms_displacement_along_one_axis_at_298_K_Å": {"Fe": 0.125, "In": 0.117, "Se": 0.119}, "rms_displacement_along_one_axis_at_0_K_Å": {"Fe": 0.05, "In": 0.042, "Se": 0.046}, "rms_displacement_by_axis_at_298_K_Å": {"Fe": {"c": 0.112, "perpendicular to c": 0.131}, "In": {"c": 0.125, "perpendicular to c": 0.114}, "Se": {"c": 0.113, "perpendicular to c": 0.122}}}, "ground_state": {"method": "r²SCAN+rVV10", "program": "dft", "energy_above_hull_meV_per_atom": 14, "magnetic_order": "antiferromagnetic"}, "notes_on_the_results": {"notes": ["The zone's boundary is listed only where a wave doubles the cell. The softest mode there has 49% of its kinetic energy on Se, 36% on In and 15% on Fe. Fe moves furthest.", "The forces are those of its calculated antiferromagnetic order at 0 K."]}, "run_times": {"this_property": ["r²SCAN+rVV10 single point, 98 runs (spin-polarised): from 36 s (14 atoms, 144 k-points) to 2.0 min (28 atoms, 72 k-points) on 16 vCPUs, summing to 2.0 h.", "PBEsol+U single point, 4 runs (14 atoms, spin-polarised): from 15 s (25 k-points, light settings) to 23 s (30 k-points) on 4 vCPUs (AMD EPYC), summing to 82 s.", "PBEsol+U single point, 2 runs (14 atoms, spin-polarised): 19 s (120 k-points) and 29 s (192 k-points) on 16 vCPUs (AMD EPYC).", "PBEsol+U search for the lowest filling of the orbitals, 2 runs (14 atoms, 15 k-points, spin-polarised, light settings): 28 to 60 s each on 4 vCPUs (AMD EPYC).", "PBEsol+U relaxation (14 atoms, 64 k-points, spin-polarised, 5 steps): 25 s on 16 vCPUs (AMD EPYC).", "PBEsol+U single point with band energies, 3 runs (14 atoms, 120 k-points, spin-polarised): from 29 s (bands at 17 k-points) to 64 s (bands at 140 k-points) on 16 vCPUs (AMD EPYC), summing to 2.3 min.", "PBEsol+U DFPT permittivity and Born charges with their ground state (14 atoms, 64 k-points, 256-point k-mesh for the density and further k-points of its own for the field's response, spin-polarised): 8.0 min on 32 vCPUs (Intel Xeon).", "phonopy, phonon spectrum and thermal properties from given force constants (7 atoms): 3 s on 4 vCPUs (AMD EPYC).", "phonopy, phonon density of states from given force constants (7 atoms): 2 s on 4 vCPUs (AMD EPYC).", "phonopy, phonon dispersion from given force constants (7 atoms): 2 s on 4 vCPUs (AMD EPYC).", "Together these used 38 vCPU-hours."]}}